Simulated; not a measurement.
{"formula": "C7H6Br2N4Zn", "space_group": "P2_1/c", "property": "orbital make-up of the electronic states", "method": {"name": "r²SCAN+rVV10, with Löwdin's projections of the states", "program": "our DFT code", "known_error": "In our tests on 61 crystals, our DFT code and VASP agreed within 0.05 eV on a centre and 1 point on a share nine times in ten, but another choice of orbitals often changes a share by 10 to 60% of itself, and typically moves a centre by 0.1 eV, or by 0.3 for an early metal's d and 0.7 for a metal's p."}, "notes": ["Our DFT code projects the states on free atoms' orbitals, made orthogonal by Löwdin's method, and our own script averages over energy, so counts and shares are approximate.", "A shell's centre is the mean energy of the middle 80% of its filled states, over all its element's atoms, and its marks are the means around their 10% and 90% points. Its count includes its share of the bonds, so a formally empty shell has one too.", "In our tests against measurement (in arXiv:1505.05245 and arXiv:2007.11150), r²SCAN put the d states of Zn and Cd 1.6 to 3.2 eV too high.", "Energies are from the valence-band top, and states are counted down to −12 eV, or −17 for Zn 3d. A shell may have gaps between its marks, so its centre is a mean and needn't be a level. Weight in a distant band can pull a mark far out, and the centre too.", "The shares of the highest filled and the lowest empty state are means over any states that are degenerate with them. Those within 0.3 eV can differ, since a flatter band nearby can outweigh that state.", "The rest of the states lies in shells that aren't named, such as most elements' outer s, or in no orbital, as between the atoms. Most metals' empty p shells aren't projected on, so their neighbours' counts and shares take in part of that weight.", "These states are calculated without spin–orbit coupling, which would split Br 4p.", "The remaining notes are on the crystal's structure and ground state.", "The gap in r²SCAN+rVV10 is typically 20 to 30% too narrow, by our tests."], "caution": "Some of these results are doubtful; see the notes after them.", "values": {"filled_shells": {"Zn 3d": {"electrons_per_atom": 10.0, "centre_eV": -5.06, "lower_mark_eV": -5.7, "upper_mark_eV": -3.6}, "C 2p": {"electrons_per_atom": 2.7, "centre_eV": -5.42, "lower_mark_eV": -10.4, "upper_mark_eV": -1.4}, "N 2p": {"electrons_per_atom": 3.4, "centre_eV": -4.85, "lower_mark_eV": -10.5, "upper_mark_eV": -1.4}, "H 1s": {"electrons_per_atom": 0.7, "centre_eV": -6.43, "lower_mark_eV": -10.3, "upper_mark_eV": -3.8}, "Br 4p": {"electrons_per_atom": 5.7, "centre_eV": -0.84, "lower_mark_eV": -2.6, "upper_mark_eV": -0.2}}, "shares_within_0.3_eV_of_the_valence_band_top_percent": {"Br 4p": 90, "N 2p": 3, "C 2p": 3, "Zn 3d": 2, "the rest": 1}, "shares_within_0.3_eV_of_the_conduction_band_bottom_percent": {"C 2p": 69, "N 2p": 24, "Br 4p": 1, "the rest": 6}, "shares_of_the_highest_filled_state_percent": {"Br 4p": 95, "N 2p": 2, "Zn 3d": 1, "C 2p": 1, "the rest": 1}, "shares_of_the_lowest_empty_state_percent": {"C 2p": 68, "N 2p": 25, "the rest": 6}}, "structure": {"cell": {"a": 6.686, "b": 18.111, "c": 8.531, "beta": 101.78}, "sites": [["Zn", "4e", 0.1073, 0.1383, 0.3295], ["C", "4e", 0.2772, 0.1141, 0.0314], ["C", "4e", 0.3025, 0.1333, 0.6739], ["C", "4e", 0.325, 0.582, 0.863], ["C", "4e", 0.3519, 0.5984, 0.7098], ["C", "4e", 0.4586, 0.1244, 0.807], ["C", "4e", 0.4821, 0.6963, 0.4367], ["C", "4e", 0.4872, 0.5915, 0.9908], ["N", "4e", 0.2863, 0.1471, 0.1693], ["N", "4e", 0.3297, 0.1164, 0.5273], ["N", "4e", 0.4218, 0.1433, 0.9601], ["N", "4e", 0.4377, 0.1994, 0.1903], ["H", "4e", 0.1561, 0.1565, 0.6849], ["H", "4e", 0.175, 0.0701, 0.9812], ["H", "4e", 0.1808, 0.5611, 0.8836], ["H", "4e", 0.2309, 0.591, 0.605], ["H", "4e", 0.3576, 0.7295, 0.4609], ["H", "4e", 0.4703, 0.5794, 0.1117], ["Br", "4e", 0.0465, 0.7489, 0.1158], ["Br", "4e", 0.1277, 0.5413, 0.2637]], "relaxed_in": "r²SCAN+rVV10", "starting_structure": "a measured one from the Crystallography Open Database"}, "ground_state": {"method": "r²SCAN+rVV10", "program": "our DFT code", "energy_above_hull_meV_per_atom": 234, "magnetic_order": "none"}, "notes_on_the_results": {"notes": ["What a shell has below the lowest energy that is counted, as in the 2s bands of N, O and F, is left out, so its count can be short. That limit may run through a band here, so the marks and centres of C 2p, N 2p and H 1s may depend on it.", "The remaining notes are on the crystal's structure and ground state.", "Its volume ends 6% smaller than in the measured structure from which it began. The calculation leaves out thermal and zero-point expansion."]}, "run_times": {"this_property": ["Our DFT code, r²SCAN+rVV10 single point with density of states (80 atoms, 36 k-points, 189-point k-mesh for the density of states): 3.5 min on 16 vCPUs (AMD EPYC)."]}}